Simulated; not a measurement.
{"formula": "BiCuOTe", "space_group": "P4/nmm", "property": "lattice thermal conductivity", "of": {"temperature_K": 600}, "method": {"name": "the phonons' Boltzmann equation with three-phonon, four-phonon and isotope scattering but none by electrons, and wave-like tunnelling between branches, on forces from r²SCAN", "program": "The DFT code, phono3py 4.13 and FourPhonon 1.3, with our own scripts for the force constants", "known_error": "In our tests near 300 K, some in PBEsol, crystals that were too anharmonic for this method or had imaginary modes came out at 0.3 to 4 times the measured value."}, "notes": ["The crystal is taken as perfectly ordered, and any mixing of its elements on one kind of site, as in a solid solution, would usually lower the conductivity, and greatly if their masses differ widely.", "In r²SCAN the crystal has no gap, or one of under 0.1 eV. Heat that electrons carry, which is most of a good metal's, is left out, and so is their scattering of phonons. In our test, InAs, InSb and black phosphorus, whose calculated gaps are under 0.1 eV, came within 13% of their measured conductivities. Cu, TiC and θ-TaN came within 15% of the lattice's part in published calculations that have that scattering, but W was 4 times as high. Al was about 2 to 3.5 times as high as published even without it. TiN, HfN, TaC and NbC, which were checked for their high values, were 4 to 9 times as high as published lattice parts.", "The supercells' electrons are smeared by 0.2 eV, which weakens any anomaly that comes from the Fermi surface.", "Wavevectors q are in the reciprocal axes of the conventional cell.", "The vibrations are calculated without spin–orbit coupling, which can shift them with such heavy atoms.", "The remaining notes are on the crystal's structure and ground state.", "r²SCAN puts Cu's and Ag's filled d levels too high, so such a compound's gap is typically 0.6 to 1.1 eV too narrow, and can close."], "caution": "Some of these results are doubtful; see the notes after them.", "structure": {"origin_choice": 2, "cell": {"a": 4.026, "c": 9.644}, "sites": [["Bi", "2c", 0.25, 0.25, 0.3741], ["Cu", "2a", 0.75, 0.25, 0], ["O", "2b", 0.75, 0.25, 0.5], ["Te", "2c", 0.25, 0.25, 0.8219]], "relaxed_in": "r²SCAN", "starting_structure": "a calculated one from the Materials Project"}, "values": {"conductivity_W_per_m_K": null}, "ground_state": {"method": "r²SCAN", "program": "dft", "energy_above_hull_meV_per_atom": 24, "magnetic_order": "none"}, "notes_on_the_results": {"notes": ["The conductivity isn't settled, since in displacements as large as thermal motion's at 600 K the cubic forces are 32.7% of the harmonic ones, and we trust force constants of the lattice at rest only up to 30%. The fitted force constants give no imaginary phonon.", "Its phonons' widths are on average 44.9% of their frequencies, counting none as over 100%, where we trust this perturbation theory only up to 8%. Without four-phonon scattering, whose calculated rates are unsure once they are so high, the mean width would be 22.5%. The solution itself came to 0.36 W/(m K), as a mean over directions. That and the figures below may be far off, and count as no values. In our tests, crystals that were too anharmonic mostly came out at 0.4 to 0.9 times their measured conductivities, but CuI at 4 times. The force constants were fitted to the forces in 90 randomly displaced supercells, without the long-range forces of Born charges, which need a gap.", "By direction, the solution came to 0.42 W/(m K) in the plane of a and b, and 0.24 along c.", "The heat capacity is 2.09 MJ/(m³ K). In displacements as large as classical thermal motion's, the cubic forces are 33% of the harmonic ones. The strongest bonds set that figure, which says little of a loosely held atom. Over all the modes, most of which carry little heat, the phonons' widths are on average 44.9% of their frequencies, and would be 22.5% without four-phonon scattering. Four-phonon collisions make 44% of the scattering of those that carry the heat.", "Half of the heat is carried by phonons below 88 cm⁻¹, and nine tenths below 317, in a spectrum that reaches 398 and whose widest gap runs from 157 to 202. Half is carried by free paths of over 0.24 nm, in modes that hold 11% of the heat capacity. Half is carried by phonons that are faster than 2.0 km/s, and half by those that live longer than 0.19 ps. These medians follow whichever modes still carry the heat, so more scattering can raise them.", "By frequency, in steps of 50 cm⁻¹ from zero, the shares of the heat are 32, 20, 10, 0, 10, 12 and 11%, with 5% above 350. By branch, counted from the lowest at each wavevector, the first 6 carry 5, 12, 13, 3, 2 and 3%, and the other 18 together 62%.", "These are the 8 modes with the largest shares of the heat on this mesh of 1,125 wavevectors, each with its number of equivalent wavevectors, its frequency, speed and lifetime, and their joint share: branch 3 at q = (0, 0, 1/5), ×2, 23 cm⁻¹, 3.2 km/s, 3.7 ps, 3.0%; branch 3 at q = (1/15, 0, 0), ×4, 21 cm⁻¹, 3.6 km/s, 1.8 ps, 2.8%; branch 2 at q = (1/15, 0, 0), ×4, 11 cm⁻¹, 1.8 km/s, 5.3 ps, 2.1%; branch 3 at q = (1/15, 1/15, 0), ×4, 28 cm⁻¹, 3.3 km/s, 1.7 ps, 2.0%; branch 2 at q = (1/15, 0, 1/5), ×8, 16 cm⁻¹, 1.7 km/s, 1.7 ps, 1.2%; branch 2 at q = (1/15, 1/15, 0), ×4, 15 cm⁻¹, 1.7 km/s, 3.5 ps, 1.1%; branch 2 at q = (2/15, 1/15, 0), ×8, 22 cm⁻¹, 1.5 km/s, 2.4 ps, 0.9%; branch 3 at q = (2/15, 1/15, 2/5), ×16, 39 cm⁻¹, 2.0 km/s, 0.63 ps, 0.9%. The modes nearest Γ also stand for the longer waves that the mesh misses, so their shares, and those of the lowest frequencies, depend on the mesh. The four-phonon rates are sampled at random, so the lifetime and share of a mode that is scattered mostly that way can be far off.", "It would be 55% higher without four-phonon scattering, the same with one isotope of each element, and the same by relaxation times, which treat every collision as resisting the flow. Tunnelling between modes gives 63% of it, or 0.23 W/(m K), which is left out of the shares of the heat above. Our own correction for the longest sound waves, which phono3py's mesh samples poorly, gives 2% of the conductivity. In grains of 100 nm, whose walls scatter every phonon, it is 0.36 W/(m K), or 100% as much. Of the heat in those grains, tunnelling aside, half is carried below 89 cm⁻¹ and nine tenths below 317, and the lowest three branches carry 29%. With the bulk crystal's tunnelling, the conductivity within such a grain is 0.42 W/(m K) along a, 0.42 along b and 0.24 along c. Tunnelling isn't calculated again for the mean values without four-phonon scattering, with one isotope of each element and in grains, but is held at 0.23 W/(m K).", "By the fitted force constants, the lowest optical mode at Γ is 34 cm⁻¹, moving the atoms mostly perpendicular to c, with 48% of its kinetic energy on Bi, 36% on Te and 16% on Cu; and the lowest mode of the waves that double the cell, at Z, is 12 cm⁻¹, moving the atoms mostly perpendicular to c, with 94% of its kinetic energy on Bi. Under 40 cm⁻¹ the fit can be off by tens of cm⁻¹, and can hide a weak instability.", "At 600 K its phonons are strongly damped. Heat then also shifts their frequencies, which is left out, and can change the value by a third or more.", "In its harmonic spectrum, by frozen waves, a mode at Γ or on the zone's boundary is too soft, beside the calculation's noise, to be sure of its frequency or that it's real."]}, "run_times": {"this_property": ["Drawing of randomly displaced supercells: 2 s on 4 vCPUs (AMD EPYC).", "r²SCAN single point, 94 runs: from 12 s (24 atoms, 45 k-points) to 81 s (40 atoms, 4×4×4 k-mesh) on 16 vCPUs (AMD EPYC), summing to 49 min.", "phono3py and FourPhonon, phonon Boltzmann transport with three-phonon scattering and randomly sampled four-phonon processes, after a fit of force constants to given forces (8 atoms, 1,125 three-phonon q-points): 2.4 min on 16 vCPUs (AMD EPYC).", "Together these used 14 vCPU-hours."]}}